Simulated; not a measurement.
{"formula": "Na2Al2Se3S", "space_group": "C2", "property": "spin–orbit splittings at the band edges", "method": {"name": "r²SCAN with spin–orbit coupling", "program": "dft", "known_error": "In our tests on 11 semiconductors with no atom heavier than tellurium, r²SCAN's split-off energies were typically 5% under the measured ones (in Carrier and Wei, arXiv:cond-mat/0403409), while its gaps are usually too narrow, and its spin splittings have had only one test against measurement (Sakano et al., arXiv:1205.3005)."}, "notes": ["The bands, and so the gap, were made self-consistent with spin–orbit coupling, with no atom moved.", "The remaining notes are on the crystal's structure and ground state.", "The gap in r²SCAN+rVV10 is typically 20 to 30% too narrow, by our tests."], "caution": "Some of these results are doubtful; see the notes after them.", "values": {"r²SCAN_gap_without_the_coupling_eV": 3.58, "r²SCAN_gap_with_the_coupling_eV": 3.54, "valence_top_at": "Γ", "conduction_bottom_at": "Γ", "valence_spin_splitting_meV": 0, "valence_spin_splitting_coefficient_α_eV_Å": 0.11, "conduction_spin_splitting_meV": 0, "conduction_spin_splitting_coefficient_α_eV_Å": "under 0.05"}, "structure": {"cell": {"a": 11.161, "b": 6.575, "c": 6.498, "beta": 124.13}, "sites": [["Na", "4c", 0.1131, 0, 0.8555], ["Al", "4c", 0.1219, 0.5162, 0.3776], ["Se", "2a", 0, 0.325, 0], ["Se", "4c", 0.2502, 0.2656, 0.6936], ["S", "2b", 0, 0.6949, 0.5]], "relaxed_in": "r²SCAN+rVV10", "starting_structure": "a calculated one from the Open Quantum Materials Database"}, "ground_state": {"method": "r²SCAN+rVV10", "program": "dft", "energy_above_hull_meV_per_atom": 6, "magnetic_order": "none"}, "notes_on_the_results": {"notes": ["Without the coupling, the valence edge at Γ has three levels within 472 meV. With it, the second pair of levels there lies 391 meV lower than the first, and the third 642 meV lower. The closest fit to one threefold level has a split-off energy of 319 meV. That doesn't count as a value, since levels so far apart may be unrelated, and fit by chance.", "Without the coupling, the conduction edge isn't a threefold level that lies clear of the other bands, so it gets no split-off energy.", "Spins at the valence edge: the band's two branches lie within 1 meV of each other. Near Γ they part by 2αk, with a linear coefficient α of 0.11 eV Å roughly across [1 0 0] and next to nothing along it. The spins turn the opposite way to k as k goes round the point, in Dresselhaus's pattern. Their component along any one axis makes up at most 55% of their squared length, with each direction of k weighted by its splitting squared. Rashba's pattern makes up 9% of the spins' squared length, with the same weights.", "Spins at the conduction edge: the band's two branches lie within 1 meV of each other. Near Γ they have no splitting that is linear in k, or one with a coefficient under 0.05 eV Å. The fit gives about 0.028, which is too small to be resolved here."]}, "run_times": {"this_property": ["r²SCAN single point, 2 runs (8 atoms): 8 s (48 k-points) and 33 s (192 k-points) on 4 vCPUs (Intel Xeon).", "r²SCAN single point with band energies, 2 runs (8 atoms, 48 k-points): 8 s (bands at 11 k-points) and 42 s (bands at 116 k-points) on 4 vCPUs (Intel Xeon).", "r²SCAN+SOC single point with band energies (8 atoms, 48 k-points, with a search for the band edges over many further k-points): 34 s on 16 vCPUs (Intel Xeon).", "Together these used 15 vCPU-minutes."]}}